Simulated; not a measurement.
{"formula": "CuIn3As2Se2", "space_group": "P-4m2", "property": "optical response and colour of a metal", "method": {"name": "r²SCAN+rVV10", "program": "dft", "known_error": "In our tests on 21 metals, its reflectance near 633 nm missed the measured one by 4 percentage points in the median, but by 19 to 28 in copper, TiN and AuAl₂, and in an earlier test by 38 in VN."}, "notes": ["The spectrum is that of independent particles, without local fields or spin–orbit coupling. The free electrons' damping isn't calculated, but taken as 0.1 eV. The transitions between bands are smeared by 0.1 eV, and their lifetimes, which would smooth peaks and dips, are left out.", "A reflectance is a flat surface's at normal incidence, and the colour is that of its mirror reflection in daylight. They and ε are means over polarisations. The film is free-standing and has that mean ε, and the sunlight is AM1.5G. The sphere is far smaller than the wavelength, and a value for a range is a mean over photon energy.", "The remaining notes are on the crystal's structure and ground state.", "r²SCAN+rVV10 puts Cu's and Ag's filled d levels too high, so such a compound's gap is typically 0.6 to 1.1 eV too narrow, and can close."], "caution": "Some of these results are doubtful; see the notes after them.", "structure": {"cell": {"a": 4.224, "c": 11.731}, "sites": [["Cu", "1a", 0, 0, 0], ["In", "1d", 0, 0, 0.5], ["In", "2f", 0.5, 0.5, 0.2365], ["As", "2g", 0, 0.5, 0.3678], ["Se", "2g", 0, 0.5, 0.8974]], "relaxed_in": "r²SCAN+rVV10", "starting_structure": "a calculated one from the Materials Project"}, "values": {"unscreened_plasma_energy_of_free_electrons_eV": null, "polarisation_of_plasmon_and_onset": "none, as they are those of the mean ε", "lowest_plasmon_eV": null, "interband_onset_eV": null, "reflectance_percent": {"450 nm": 32, "550 nm": 33, "633 nm": 31, "650 nm": 31}, "permittivity_at_633_nm": {"ε1": 11, "ε2": 5.1}, "interband_ε2": {"0.5 eV": 3.2, "0.75 eV": 2.9, "1 eV": 2.9, "1.25 eV": 4.0, "1.5 eV": 4.8, "2 eV": 5.1, "3 eV": 7.6, "5 eV": 13}, "colour_CIELAB": {"L*": 64, "a*": 0, "b*": 0, "C*": 0}, "sunlight_absorbed_by_an_opaque_piece_percent": 68, "daylight_through_a_10_nm_film_percent": 49, "width_of_hyperbolic_range_eV": 0.0, "absorption_of_a_small_sphere_in_water_um2_per_um3": {"400 to 700 nm": 7.6, "700 to 1350 nm": 2.5}, "mean_interband_ε2_from_800_to_2500_nm": 3.5}, "ground_state": {"method": "r²SCAN+rVV10", "program": "dft", "energy_above_hull_meV_per_atom": 8, "magnetic_order": "none"}, "notes_on_the_results": {"notes": ["In this method it is a semimetal, whose few free carriers depend on how the Fermi level is smeared. Their plasma energy comes out about 0.1 eV (0.1 across c and 0.2 along c), which is too rough to count as a value, and the plasmon gets none either.", "Up to 8 eV, the mean ε₂ of the transitions between bands has a local peak of 14 at 4.9 eV. It is already over 1 at 0.3 eV, the lowest energy that is looked at, so no onset is given.", "At 633 nm, depending on the polarisation, it reflects 30% across c and 33% along c, a contrast of 3 points.", "The absorption of a small sphere of it in water has no strong, clear peak between 0.5 and 5 eV, but rises to 35 μm² per μm³ by 5 eV. The sphere's plasmon needs ε₁ near −3.5 and a small ε₂.", "From 5.25 eV to 5.31 eV, ε₁ is negative for one polarisation and positive for another. But to count as hyperbolic it has to be larger in size than ε₂ in both, and no such range is 0.05 eV wide. Within that stretch it comes nearest at 5.27 eV, where ε is 0.54 + 13i across c and −0.51 + 14i along c."]}, "run_times": {"this_property": ["r²SCAN+rVV10 single point with independent-particle optics (8 atoms, 300 k-points, 58 empty bands): 26 min on 4 vCPUs (AMD EPYC)."]}}